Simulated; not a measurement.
{"formula": "Zr5CSb3", "space_group": "P6_3/mcm", "property": "orbital make-up of the electronic states", "method": {"name": "r²SCAN, with Löwdin's projections of the states", "program": "our DFT code", "known_error": "In our tests on 61 crystals, our DFT code and VASP agreed within 0.05 eV on a centre and 1 point on a share nine times in ten, but another choice of orbitals often changes a share by 10 to 60% of itself, and typically moves a centre by 0.1 eV, or by 0.3 for an early metal's d and 0.7 for a metal's p."}, "notes": ["Our DFT code projects the states on free atoms' orbitals, made orthogonal by Löwdin's method, and our own script averages over energy, so counts and shares are approximate.", "A shell's centre is the mean energy of the middle 80% of its filled states, over all its element's atoms, and its marks are the means around their 10% and 90% points. Its count includes its share of the bonds, so a formally empty shell has one too.", "Energies are from the Fermi level, and states are counted down to −17 eV. A shell may have gaps between its marks, so its centre is a mean and needn't be a level. Weight in a distant band can pull a mark far out, and the centre too.", "Densities of states are of both spins, and are converged to about 5%, except beside narrow peaks and in dips. Those at the Fermi level are averaged over about 0.1 eV, so beside a steep edge they take in its tail.", "The rest of the states lies in shells that aren't named, such as most elements' outer s, or in no orbital, as between the atoms. Most metals' empty p shells aren't projected on, so their neighbours' counts and shares take in part of that weight.", "These states are calculated without spin–orbit coupling, which would split Sb 5p."], "values": {"filled_shells": {"Zr 4d": {"electrons_per_atom": 3.2, "centre_eV": -2.63, "lower_mark_eV": null, "upper_mark_eV": -0.5}, "C 2p": {"electrons_per_atom": 3.3, "centre_eV": -3.42, "lower_mark_eV": -5.0, "upper_mark_eV": -1.7}, "Sb 5s": {"electrons_per_atom": 1.5, "centre_eV": -10.63, "lower_mark_eV": -11.6, "upper_mark_eV": -8.1}, "Sb 5p": {"electrons_per_atom": 3.5, "centre_eV": -4.05, "lower_mark_eV": -5.8, "upper_mark_eV": -2.2}}, "states_at_the_fermi_level_per_eV_per_atom": 0.69, "mean_states_per_eV_per_atom_in_ranges_from_the_fermi_level": {"−1.5 to 0 eV": 0.47, "−0.3 to 0 eV": 0.44, "0 to 0.3 eV": 0.69, "0 to 1.5 eV": 0.6}, "shares_at_the_fermi_level_percent": {"Zr 4d": 81, "Sb 5p": 7, "C 2p": 4, "Sb 5s": 1, "the rest": 8}, "states_at_the_fermi_level_per_eV_per_atom_of_its_element": {"Zr 4d": 1.01, "C 2p": 0.23, "Sb 5s": 0.03, "Sb 5p": 0.14}}, "structure": {"cell": {"a": 8.406, "c": 5.871}, "sites": [["Zr", "4d", "1/3", "2/3", 0], ["Zr", "6g", 0.2202, 0, 0.25], ["C", "2b", 0, 0, 0], ["Sb", "6g", 0.5958, 0, 0.25]], "relaxed_in": "r²SCAN", "starting_structure": "a calculated one from the Materials Project"}, "ground_state": {"method": "r²SCAN", "program": "our DFT code", "energy_above_hull_meV_per_atom": 0, "magnetic_order": "none"}, "notes_on_the_results": {"notes": ["Part of Zr 4d lies far down, among the s bands, which pull its lower mark down to −7.1 eV, so that isn't given as a value.", "Within 1.5 eV of the Fermi level the density of states, per eV and atom and averaged over about 0.1 eV, is highest (0.80) at the upper end of that range. Within 1.5 eV of the Fermi level it is lowest (0.28) at −0.40 eV."]}, "run_times": {"this_property": ["Our DFT code, r²SCAN single point with density of states (18 atoms, 150 k-points, 891-point k-mesh for the density of states): 29 s on 16 vCPUs (AMD EPYC)."]}}